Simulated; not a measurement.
{"formula": "NaAcF4", "space_group": "P4/mmm", "property": "effective masses", "method": {"name": "r²SCAN without spin–orbit coupling or phonons, as the bare bands' conductivity masses, averaged over each edge's carriers at 300 K", "program": "The DFT code and BoltzTraP2 26.3.1"}, "notes": ["A carrier's mass is the harmonic mean over directions.", "The distance to the next band is the least at one k-point, among the states within 0.1 eV of the edge.", "Spin–orbit coupling on its heavy atoms can change the masses markedly.", "The remaining notes are on the crystal's structure and ground state.", "The gap of a halide in r²SCAN is typically 25 to 35% too narrow, by our tests."], "caution": "Some of these results are doubtful; see the notes after them.", "structure": {"cell": {"a": 4.149, "c": 5.65}, "sites": [["Na", "1a", 0, 0, 0], ["Ac", "1d", 0.5, 0.5, 0.5], ["F", "4i", 0, 0.5, 0.2529]], "relaxed_in": "r²SCAN", "starting_structure": "a calculated one from the Alexandria database"}, "values": {"electron_mass_mₑ": 0.53, "electron_masses_by_direction_mₑ": {"in the ab plane": 0.5, "along c": 0.6}, "electron_density_of_states_mass_mₑ": 0.53, "effective_density_of_conduction_states_at_300_K_per_cm3": 9.6e+18, "conduction_bottom_at": "Γ", "distance_to_the_next_conduction_band_eV": 1.25, "hole_mass_mₑ": 3.3, "hole_masses_by_direction_mₑ": {"in the ab plane": 5.4, "along c": 1.9}, "hole_density_of_states_mass_mₑ": 7.0, "effective_density_of_valence_states_at_300_K_per_cm3": 4.6e+20, "valence_top_at": "X", "distance_to_the_next_valence_band_eV": 0.04}, "ground_state": {"method": "r²SCAN", "program": "dft", "energy_above_hull_meV_per_atom": 65, "magnetic_order": "none"}, "notes_on_the_results": {"notes": ["The remaining notes are on the crystal's structure and ground state.", "Another structure of this formula, one built by analogy with a form of NaYF₄, in space group P3, lies 32 meV per atom below the crystal."], "on_the_method": {"known_error": "We have no test on bands as narrow as its holes', whose masses depend strongly on the functional, and whose real carriers often hop as small polarons, while in our tests the electrons' masses of 12 semiconductors were 8% off HSE06's."}}, "run_times": {"this_property": ["r²SCAN single point with band energies, 6 runs (6 atoms, 96 k-points): from 4 s (bands at 3 k-points) to 23 s (bands at 320 k-points) on 4 vCPUs (Intel Xeon), summing to 85 s.", "BoltzTraP2, band interpolation and Boltzmann transport (6 atoms, 7 bands, 559 irreducible k-points): 24 s on 4 vCPUs (AMD EPYC).", "Together these used 7.3 vCPU-minutes."]}}